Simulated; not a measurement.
{"formula": "AgGaS2", "space_group": "I-42d", "property": "core-level shift in X-ray photoemission", "of": {"line": "S 2p", "reference": "2H-TaS₂, in space group 194"}, "method": {"name": "r²SCAN without spin–orbit coupling, with a core electron taken out of one atom in a supercell of 64 atoms, and the valence electrons relaxed (ΔSCF). Our own script subtracts the reference crystal's result", "program": "VASP 6.6.1, with our DFT code and pydefect 0.10.1 for a charged supercell's images", "known_error": "In our tests on 31 lines of mostly covalent crystals with a gap and no oxygen or halogen, it missed the measured shifts by 0.3 eV on average, usually too high, and by about 0.9 in diamond, AlN and ZnS, while in ionic oxides most shifts were about 1 eV too high."}, "notes": ["The hole leaves the supercell charged. The screening part includes a correction of +0.30 eV for its periodic images, with the electrons' permittivity of 6.0 to 6.3 that our DFT code gives in r²SCAN.", "Counted from the valence band's top, as the known error's measurements of such crystals are too, a shift tells as much of that top as of the atom's charge. Counted from the Fermi level, as most spectra are, the line would lie higher by up to that top's real distance from the conduction band. The top is r²SCAN's, whose error differs between kinds of state, so a small shift between two crystals with unlike tops may be the functional's.", "A positive shift is a higher binding energy than the reference's. The initial-state part is from the level's depth in the ground state, and the screening part is positive where the hole is screened less well than in the reference. Satellites, vibrations and surfaces are left out.", "The level's depth is from the crystal's own cell, and the screening part from two runs of the supercell with the same settings, with the hole and without. There the hole's atom is a species of its own, and the others may have softer PAW files.", "The reference was calculated at its measured structure.", "The remaining notes are on the crystal's structure and ground state.", "r²SCAN puts Cu's and Ag's filled d levels too high, so such a compound's gap is typically 0.6 to 1.1 eV too narrow, and can close."], "values": {"binding_energy_from_the_valence_band_top_eV": 161.45, "binding_energy_shift_eV": 0.64, "initial_state_part_eV": 0.06, "screening_part_eV": 0.58, "counted_from": "the valence band's top", "reference_counted_from": "the Fermi level"}, "structure": {"cell": {"a": 5.756, "c": 10.391}, "sites": [["Ag", "4a", 0, 0, 0], ["Ga", "4b", 0, 0, 0.5], ["S", "8d", 0.2893, 0.25, 0.125]], "relaxed_in": "r²SCAN", "starting_structure": "a measured one from the Crystallography Open Database"}, "ground_state": {"method": "r²SCAN", "program": "our DFT code", "energy_above_hull_meV_per_atom": 0, "magnetic_order": "none"}, "run_times": {"this_property": ["Our DFT code, r²SCAN DFPT permittivity and Born charges with their ground state (8 atoms, 5×5×5 k-mesh, further k-points of its own for the field's response): 25 s on 16 vCPUs (AMD EPYC).", "pydefect, image-charge correction: 2 s on 4 vCPUs (AMD EPYC).", "Its runs, timed or not, include those on its reference."]}}